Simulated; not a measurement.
{"formula": "CsErCdTe3", "space_group": "Cmcm", "property": "point defect", "of": {"defect": "Te vacancy", "site": ["Te", "8f", 0, 0.3762, 0.5435]}, "method": {"name": "HSE06 supercell at one k-point, with the atoms held where r²SCAN+rVV10 left them after a search in PBEsol, and corrected for its size", "program": "VASP 6.6.1, with our DFT code for the band gap and the permittivities, and pydefect 0.10.1 for the correction", "known_error": "Seven anion vacancies' levels were 0.5 eV from measured ones on average."}, "notes": ["Charges from +2 to 0 were calculated, in a supercell of 48 atoms whose images lie 10.7 Å apart. There, at one mean-value k-point, away from Γ, VASP relaxed seven defect structures with PBEsol, and then, with r²SCAN+rVV10, the best at each charge that the defect held. A relaxation stops, often at its first step in the second functional, once it is predicted to gain under 4 meV more in the first or 8 meV in the second, and that gain is counted. One that runs out of steps may have up to 50 meV left. The size correction (after Kumagai and Oba) uses a static permittivity of 7.3 to 14.3 by axis. Of two sites it is on the one that is lowest at a charge of +2, by 0.46 eV in PBEsol. Its other charges were started only there, and on another site its levels may differ.", "The remaining notes are on the crystal's structure and ground state.", "Er is calculated as trivalent, with its 4f electrons held in the core, so their moment and levels are left out. Its PAW file is pslibrary's, regenerated with an added f projector that was set by agreement with VASP.", "The gap in r²SCAN+rVV10 is typically 20 to 30% too narrow, by our tests.", "With spin–orbit coupling a gap in r²SCAN+rVV10 is usually too narrow, so it needn't be nearer the real one than the gap without.", "The ground state's values with spin–orbit coupling are our DFT code's without it, plus the changes that VASP finds in r²SCAN, since our DFT code can't add it with our PAW files that hold 4f electrons in the core."], "caution": "Some of these results are doubtful; see the notes after them.", "values": {"host_band_gap_eV": 2.2, "stable_charges": [2, 0], "further_charges_may_be_stable": true, "transition_levels": [{"charges": "+2/0", "above_valence_band_eV": 0.68, "below_conduction_band_eV": 1.52}]}, "structure": {"cell": {"a": 4.465, "b": 16.732, "c": 11.707}, "sites": [["Cs", "4c", 0, 0.2511, 0.25], ["Er", "4a", 0, 0, 0], ["Cd", "4c", 0, 0.5416, 0.25], ["Te", "4c", 0, 0.9362, 0.25], ["Te", "8f", 0, 0.3762, 0.5435]], "relaxed_in": "r²SCAN+rVV10", "starting_structure": "a measured one from the Crystallography Open Database"}, "ground_state": {"method": "r²SCAN+rVV10", "program": "our DFT code", "energy_above_hull_meV_per_atom": 0, "magnetic_order_without_4f_moments": "none"}, "notes_on_the_results": {"notes": ["VASP then ran HSE06 on three of the defect's structures and on the perfect cell, with the atoms held. Those are the states that were stable in r²SCAN or might become so, and the hybrid hasn't tested any other charge. The valence-band top is the perfect cell's highest level, moved by r²SCAN's step from its k-point to the true top, and the gap of 2.2 eV is HSE06's by our DFT code. These values leave out spin–orbit coupling, which narrows the ground state's gap by 0.26 eV. The 4f electrons of Er are held in the core, so any band edge, level or trapping that they would bring is left out.", "As the Fermi level rises through the gap, the defect's charge seems to go from +2 to 0. (+2/0) lies 0.68 eV above the valence-band top and 1.52 eV below the conduction-band bottom. It takes more than one electron at once, but there the charge +1 lies 0.03 eV higher, so near that a negative U isn't shown. No negative state was found to be stable in the gap.", "Counting from the valence-band top, the study from r²SCAN+rVV10's energies, in the same gap, has (+2/+1) at 0.51 eV; (+1/0) at 0.54 eV.", "At a charge of +2, its nearest Cd (at first 2.78 Å away) moves about 0.8 Å outwards, and its 2 nearest Er (at first 3.09 Å away) move about 0.45 Å outwards. At a charge of 0, its nearest Cd (at first 2.78 Å away) moves about 0.9 Å inwards, and its 2 nearest Er (at first 3.09 Å away) move about 0.2 Å outwards.", "No run was made at a negative charge, since the search stops where PBEsol shows no level of the defect's own for more electrons, so such a state isn't ruled out.", "The study in r²SCAN has these doubts, which the hybrid hasn't tested. A separate search, for the crystal's doping limits, found this defect lower, with a formation energy at the valence-band top of 3.19 eV at a charge of −1 and 5.36 eV at −2, though perhaps on another site. So a stable charge or a level may be missing or wrong here.", "The remaining notes are on the crystal's structure and ground state.", "The ground state's band edges weren't searched for again with spin–orbit coupling, so its gap with that may be too wide."]}, "run_times": {"this_property": ["Our DFT code, r²SCAN single point, 2 runs (12 atoms): 7 s (24 k-points) and 13 s (120 k-points) on 4 vCPUs (AMD EPYC).", "Our DFT code, r²SCAN single point with band energies (12 atoms, 24 k-points, bands at 48 k-points): 9 s on 16 vCPUs (AMD EPYC).", "Our DFT code, r²SCAN single point with band energies, 2 runs (12 atoms): 7 s (24 k-points, bands at 8 k-points) and 11 s (81 k-points, bands at 4 k-points) on 4 vCPUs (AMD EPYC).", "Our DFT code, HSE06 single point with band energies (12 atoms, 24 k-points, bands at 1 k-point): 2.1 min on 16 vCPUs (Intel Xeon).", "Our DFT code, r²SCAN DFPT Γ-point phonons, permittivity and Born charges with their ground state (12 atoms, 48 k-points, 256-point k-mesh for the field's response in a reduced basis): 13 min on 16 vCPUs (Intel Xeon).", "pydefect, finite-size charge corrections, 9 runs: 2 to 3 s each on 4 vCPUs (AMD EPYC), summing to 22 s.", "Its runs, timed or not, include those on the perfect crystal, and the semilocal search for the defect's structures."]}}